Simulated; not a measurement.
{"material": "amorphous Ti₀.₆Al₀.₄O₁.₈ on monolayer MoS₂", "family": "amorphous insulators on monolayer channels", "design": {"channel": "MoS2", "host": "Ti", "guest": "Al", "share": 0.4, "nitrogen": 0}, "what": "one cell of amorphous Ti₀.₆Al₀.₄O₁.₈", "formula": "Al16Ti24O72", "method": "Quenched from the melt with the learned potential PET-MAD, which also gave the vibrations, and relaxed with its cell in r²SCAN (our DFT code). The gap with vibrations is from one snapshot, so its difference from the gap at rest is noisy. A gap is at Γ. It passes over one filled level for every 20 anions, and up to as many empty ones that are spread over fewer than ten atoms. The optical permittivity is from r²SCAN in VASP.", "check_against_measurements": {"summary": "This method failed its check, against 20 barriers for holes by photoemission on MoS₂ and WS₂ of one or more layers. A change of insulator was 1.31 eV off (root mean square), where 0.5 was allowed and predicting no change gives 1.28. The values were 1.0 eV off, and the worst, one each of TiO₂ and ZnO, 2.5 eV. Three changes of channel on silica were 0.95 eV off, against 0.57. Six conduction edges by internal photoemission were from 0.4 eV too low to 1.4 eV too high. These figures are from before hydrogen was tethered to the anions in the melt. The channel's gap, which the barrier for electrons subtracts, is unchecked, as are the density, the permittivity and the bonds.", "properties": {}}, "caveats": ["By our own rule, a cell is partly crystallised if its cations' strongest Bragg peak is over half a perfect crystal's. Glassy ones have 0.15 to 0.4 of it, and some lie between.", "The hybrid's gaps of these glasses can miss those of real films by about 2 eV either way. Silica's is 9.9 eV against a measured 8.9 (Afanas'ev and Stesmans, 2000)."], "quench_ps": 14.1, "partly_crystallised": false, "density_g_cm3": 3.044, "optical_permittivity_zz": 3.652, "gap_ev": {"r2scan": 3.466, "hse06": 4.67, "dielectric_dependent_pbe0": 5.676, "dielectric_dependent_pbe0_with_vibrations": 5.454}, "cations": {"Al": {"anions_around": 4.25, "median_bond_angstrom": 1.788}, "Ti": {"anions_around": 5.083, "median_bond_angstrom": 1.902}}, "largest_force_left_ev_angstrom": 0.05, "structure_from_learned_potential": {"lattice_angstrom": [[11.465, 0.0, 0.0], [0.0, 11.465, 0.0], [0.0, 0.0, 11.465]], "sites_fractional": [["Ti", 0.3001, 0.3084, 0.1048], ["Al", 0.8979, 0.0642, 0.6219], ["O", 0.7316, 0.82, 0.4667], ["Ti", 0.8241, 0.4605, 0.5152], ["O", 0.4587, 0.455, 0.6304], ["O", 0.1207, 0.9336, 0.6123], ["Ti", 0.7999, 0.1085, 0.2429], ["Ti", 0.5186, 0.8366, 0.6561], ["Ti", 0.6065, 0.1689, 0.615], ["O", 0.2939, 0.6532, 0.9147], ["Ti", 0.215, 0.5161, 0.874], ["O", 0.9246, 0.7346, 0.7758], ["O", 0.0551, 0.8907, 0.0961], ["O", 0.5906, 0.1105, 0.4429], ["O", 0.5627, 0.9749, 0.5999], ["O", 0.9282, 0.2154, 0.2637], ["O", 0.6629, 0.2941, 0.0048], ["O", 0.3767, 0.8536, 0.5576], ["O", 0.9222, 0.5072, 0.3845], ["Ti", 0.3463, 0.3096, 0.6791], ["O", 0.7496, 0.0809, 0.5914], ["O", 0.0202, 0.4067, 0.1985], ["O", 0.5391, 0.6922, 0.5756], ["Ti", 0.0379, 0.85, 0.731], ["O", 0.4458, 0.297, 0.1529], ["Ti", 0.4103, 0.5885, 0.5396], ["O", 0.7991, 0.3358, 0.4207], ["O", 0.6811, 0.5965, 0.7318], ["O", 0.4492, 0.2151, 0.5716], ["O", 0.6792, 0.5279, 0.5249], ["O", 0.9102, 0.9531, 0.7321], ["Ti", 0.0907, 0.7815, 0.1989], ["Ti", 0.8687, 0.3811, 0.2852], ["Al", 0.6661, 0.2643, 0.8522], ["O", 0.5579, 0.1738, 0.7825], ["O", 0.3717, 0.6101, 0.1648], ["Ti", 0.7168, 0.6931, 0.5862], ["Ti", 0.739, 0.8531, 0.0681], ["O", 0.8632, 0.6339, 0.5707], ["Al", 0.8257, 0.8436, 0.3389], ["Al", 0.8056, 0.8286, 0.8157], ["Ti", 0.3101, 0.5652, 0.2979], ["O", 0.5284, 0.5907, 0.9734], ["O", 0.1964, 0.4398, 0.0152], ["O", 0.0078, 0.1009, 0.9525], ["O", 0.7586, 0.4213, 0.1913], ["Al", 0.3188, 0.8261, 0.8853], ["O", 0.3562, 0.9872, 0.914], ["O", 0.082, 0.7237, 0.6304], ["Ti", 0.3256, 0.835, 0.3835], ["Al", 0.9548, 0.9826, 0.0264], ["O", 0.1922, 0.8098, 0.4617], ["O", 0.5185, 0.1094, 0.0085], ["O", 0.322, 0.175, 0.7503], ["Al", 0.1275, 0.5018, 0.1437], ["Al", 0.2695, 0.0876, 0.2807], ["O", 0.8529, 0.9007, 0.946], ["Al", 0.6824, 0.9853, 0.4844], ["Ti", 0.663, 0.5966, 0.8981], ["O", 0.0602, 0.3097, 0.7984], ["Al", 0.5697, 0.2219, 0.1027], ["O", 0.9365, 0.9877, 0.4942], ["O", 0.8061, 0.2104, 0.8227], ["O", 0.0832, 0.4999, 0.5673], ["O", 0.7671, 0.9911, 0.3469], ["O", 0.9841, 0.828, 0.3318], ["O", 0.9824, 0.1925, 0.6149], ["O", 0.0773, 0.5512, 0.805], ["O", 0.9051, 0.3181, 0.0128], ["O", 0.1155, 0.3425, 0.3894], ["Ti", 0.9468, 0.2321, 0.8928], ["Al", 0.2645, 0.3295, 0.4332], ["O", 0.7866, 0.7865, 0.2003], ["O", 0.3934, 0.8113, 0.0235], ["O", 0.1381, 0.0407, 0.3501], ["O", 0.2974, 0.6444, 0.6233], ["O", 0.5977, 0.9088, 0.1015], ["Ti", 0.4487, 0.9654, 0.0628], ["O", 0.2421, 0.8167, 0.2479], ["Al", 0.0735, 0.4968, 0.4151], ["Al", 0.7768, 0.3933, 0.043], ["O", 0.6183, 0.4084, 0.8197], ["Al", 0.4392, 0.1206, 0.4463], ["O", 0.3912, 0.6803, 0.3948], ["Al", 0.0745, 0.2704, 0.254], ["O", 0.7759, 0.5227, 0.968], ["O", 0.3452, 0.464, 0.4308], ["O", 0.3314, 0.2062, 0.3718], ["O", 0.37, 0.9938, 0.3842], ["Ti", 0.9962, 0.5972, 0.6766], ["O", 0.1949, 0.2027, 0.1866], ["O", 0.3276, 0.2379, 0.9657], ["Ti", 0.0466, 0.3279, 0.6477], ["O", 0.8364, 0.0109, 0.1259], ["O", 0.696, 0.8143, 0.6992], ["O", 0.6683, 0.1755, 0.2095], ["O", 0.3583, 0.0284, 0.1673], ["Ti", 0.2435, 0.8032, 0.6258], ["O", 0.4264, 0.8146, 0.7759], ["O", 0.2209, 0.3104, 0.5838], ["Al", 0.4054, 0.6577, 0.0267], ["O", 0.2521, 0.4276, 0.2187], ["O", 0.1539, 0.593, 0.3279], ["Ti", 0.0698, 0.9347, 0.4428], ["O", 0.0875, 0.6471, 0.1176], ["O", 0.7081, 0.7538, 0.9293], ["O", 0.9031, 0.4253, 0.6509], ["Ti", 0.4065, 0.1338, 0.8781], ["O", 0.19, 0.8371, 0.7965], ["O", 0.6705, 0.3114, 0.6193], ["Ti", 0.6128, 0.4558, 0.6709], ["O", 0.3021, 0.4191, 0.7894]]}, "structure_after_r2scan": {"lattice_angstrom": [[11.295, -0.17, 0.126], [-0.17, 11.159, -0.23], [0.126, -0.23, 11.833]], "sites_fractional": [["Ti", 0.2996, 0.2998, 0.1074], ["Al", 0.9022, 0.0598, 0.6259], ["O", 0.7321, 0.8145, 0.4615], ["Ti", 0.8112, 0.4397, 0.5209], ["O", 0.4531, 0.4539, 0.6264], ["O", 0.1224, 0.9392, 0.6152], ["Ti", 0.7916, 0.1058, 0.2435], ["Ti", 0.5189, 0.8393, 0.6556], ["Ti", 0.6113, 0.1668, 0.6183], ["O", 0.2844, 0.6498, 0.9138], ["Ti", 0.2027, 0.5061, 0.8733], ["O", 0.9219, 0.7339, 0.7749], ["O", 0.06, 0.9006, 0.0997], ["O", 0.601, 0.1094, 0.4464], ["O", 0.5693, 0.9799, 0.6024], ["O", 0.9248, 0.2096, 0.2645], ["O", 0.6669, 0.3056, 0.0051], ["O", 0.3789, 0.8584, 0.5589], ["O", 0.9203, 0.4952, 0.3981], ["Ti", 0.3458, 0.3032, 0.6805], ["O", 0.7572, 0.0859, 0.5901], ["O", 0.0188, 0.4011, 0.2078], ["O", 0.5401, 0.6933, 0.5722], ["Ti", 0.0383, 0.8524, 0.7302], ["O", 0.4464, 0.2982, 0.1518], ["Ti", 0.4105, 0.5848, 0.5327], ["O", 0.7831, 0.323, 0.4119], ["O", 0.6749, 0.6014, 0.731], ["O", 0.4544, 0.2114, 0.5736], ["O", 0.6734, 0.5223, 0.5273], ["O", 0.9087, 0.9576, 0.738], ["Ti", 0.0904, 0.7907, 0.1991], ["Ti", 0.8633, 0.3804, 0.287], ["Al", 0.6684, 0.2713, 0.8558], ["O", 0.5619, 0.1763, 0.7797], ["O", 0.3585, 0.6186, 0.1622], ["Ti", 0.7182, 0.695, 0.5834], ["Ti", 0.7403, 0.8515, 0.0655], ["O", 0.8612, 0.628, 0.5734], ["Al", 0.8236, 0.8365, 0.3316], ["Al", 0.804, 0.8334, 0.8157], ["Ti", 0.3101, 0.5624, 0.2945], ["O", 0.5194, 0.5897, 0.974], ["O", 0.1831, 0.4356, 0.0109], ["O", 0.0085, 0.1127, 0.9609], ["O", 0.7655, 0.4352, 0.1918], ["Al", 0.3169, 0.822, 0.8815], ["O", 0.3501, 0.9873, 0.9157], ["O", 0.0768, 0.725, 0.6271], ["Ti", 0.3288, 0.8324, 0.384], ["Al", 0.9601, 0.9875, 0.0292], ["O", 0.1919, 0.8064, 0.4638], ["O", 0.5229, 0.1127, 0.9989], ["O", 0.323, 0.1662, 0.7501], ["Al", 0.1211, 0.497, 0.1393], ["Al", 0.2746, 0.0826, 0.2844], ["O", 0.8609, 0.8978, 0.9477], ["Al", 0.6912, 0.9834, 0.4838], ["Ti", 0.6543, 0.5959, 0.8956], ["O", 0.0666, 0.3127, 0.797], ["Al", 0.5734, 0.226, 0.0984], ["O", 0.9328, 0.9698, 0.5035], ["O", 0.8105, 0.2181, 0.827], ["O", 0.0876, 0.4949, 0.569], ["O", 0.7703, 0.9872, 0.3458], ["O", 0.9837, 0.8245, 0.3283], ["O", 0.9888, 0.1911, 0.6102], ["O", 0.0727, 0.551, 0.7991], ["O", 0.9151, 0.3456, 0.007], ["O", 0.1197, 0.3378, 0.3906], ["Ti", 0.9521, 0.2424, 0.896], ["Al", 0.2656, 0.3243, 0.4393], ["O", 0.7823, 0.7834, 0.1935], ["O", 0.3889, 0.8126, 0.0171], ["O", 0.1412, 0.0401, 0.3616], ["O", 0.2949, 0.6424, 0.6137], ["O", 0.599, 0.9134, 0.0976], ["Ti", 0.4506, 0.9682, 0.0579], ["O", 0.2417, 0.8237, 0.2549], ["Al", 0.0744, 0.4933, 0.4225], ["Al", 0.7822, 0.4118, 0.0456], ["O", 0.6128, 0.413, 0.8209], ["Al", 0.4488, 0.124, 0.4433], ["O", 0.3974, 0.68, 0.3913], ["Al", 0.0755, 0.2656, 0.2595], ["O", 0.7707, 0.539, 0.9705], ["O", 0.3475, 0.4608, 0.4232], ["O", 0.3408, 0.2061, 0.373], ["O", 0.3794, 0.9922, 0.3809], ["Ti", 0.9887, 0.5935, 0.6777], ["O", 0.1954, 0.1915, 0.1931], ["O", 0.3273, 0.2408, 0.9641], ["Ti", 0.0504, 0.3316, 0.6496], ["O", 0.8361, 0.0096, 0.1259], ["O", 0.7003, 0.8199, 0.6946], ["O", 0.6638, 0.1775, 0.204], ["O", 0.367, 0.0334, 0.1682], ["Ti", 0.2419, 0.8052, 0.6225], ["O", 0.4303, 0.8134, 0.7762], ["O", 0.2235, 0.3043, 0.584], ["Al", 0.3931, 0.6563, 0.0256], ["O", 0.2465, 0.4253, 0.2077], ["O", 0.1583, 0.5899, 0.3373], ["Ti", 0.0717, 0.929, 0.4485], ["O", 0.0812, 0.6458, 0.1293], ["O", 0.6982, 0.762, 0.9195], ["O", 0.903, 0.4229, 0.6516], ["Ti", 0.4052, 0.1338, 0.8765], ["O", 0.1918, 0.836, 0.7904], ["O", 0.682, 0.3188, 0.6208], ["Ti", 0.6066, 0.4587, 0.6749], ["O", 0.3025, 0.4157, 0.7906]]}, "run_times": ["r²SCAN and HSE06 on the channel in our DFT code, 2 runs (3 to 12 atoms): 8 to 30 s each on 16 vCPUs (AMD EPYC, Intel Xeon).", "melt, quench and vibrations of the glass with PET-MAD, 6 runs (112 atoms): 2,667 to 2,996 s each on 4 vCPUs (AMD EPYC).", "r²SCAN relaxation of the glass in our DFT code, 6 runs (112 atoms): 187 to 575 s each on 16 vCPUs (AMD EPYC, Intel Xeon).", "levels of the glass in our DFT code, once with HSE06 and twice with dielectric-dependent PBE0, 6 runs (112 atoms): 313 to 1,207 s each on 16 vCPUs (AMD EPYC, Intel Xeon).", "melt and quench of the film with PET-MAD, 16 runs (138 atoms): 1,746 to 2,521 s each on 4 vCPUs (AMD EPYC).", "relaxation of the sheet on the film with PET-MAD and D3, 16 runs (174 atoms): 382 to 803 s each on 4 vCPUs (AMD EPYC).", "r²SCAN+rVV10 relaxation of the stack in our DFT code, 16 runs (174 atoms): 87 to 188 s each on 16 vCPUs (AMD EPYC, Intel Xeon)."]}